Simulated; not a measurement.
{"formula": "TaSe2Br2", "space_group": "P-1", "property": "orbital make-up of the electronic states", "method": {"name": "r²SCAN+rVV10, with Löwdin's projections of the states", "program": "our DFT code", "known_error": "In our tests on 61 crystals, our DFT code and VASP agreed within 0.05 eV on a centre and 1 point on a share nine times in ten, but another choice of orbitals often changes a share by 10 to 60% of itself, and typically moves a centre by 0.1 eV, or by 0.3 for an early metal's d and 0.7 for a metal's p."}, "notes": ["Our DFT code projects the states on free atoms' orbitals, made orthogonal by Löwdin's method, and our own script averages over energy, so counts and shares are approximate.", "A shell's centre is the mean energy of the middle 80% of its filled states, over all its element's atoms, and its marks are the means around their 10% and 90% points. Its count includes its share of the bonds, so a formally empty shell has one too.", "Energies are from the valence-band top, and states are counted down to −17 eV. A shell may have gaps between its marks, so its centre is a mean and needn't be a level. Weight in a distant band can pull a mark far out, and the centre too.", "The shares of the highest filled and the lowest empty state are means over any states that are degenerate with them. Those within 0.3 eV can differ, since a flatter band nearby can outweigh that state.", "The rest of the states lies in shells that aren't named, such as most elements' outer s, or in no orbital, as between the atoms. Most metals' empty p shells aren't projected on, so their neighbours' counts and shares take in part of that weight.", "These states are calculated without spin–orbit coupling, which would split Br 4p, Se 4p and Ta 5d."], "caution": "The crystal's structure or ground state is in some doubt; see the notes after the results.", "structure": {"cell": {"a": 6.648, "b": 6.708, "c": 7.435, "alpha": 68.11, "beta": 67.84, "gamma": 60.34}, "sites": [["Ta", "2i", 0.1233, 0.2514, 0.0004], ["Se", "2i", 0.0823, 0.5889, 0.6727], ["Se", "2i", 0.2589, 0.4628, 0.1343], ["Br", "2i", 0.169, 0.9792, 0.773], ["Br", "2i", 0.4157, 0.8562, 0.2272]], "relaxed_in": "r²SCAN+rVV10", "starting_structure": "a calculated one from the Alexandria database"}, "values": {"filled_shells": {"Ta 5d": {"electrons_per_atom": 3.8, "centre_eV": null, "lower_mark_eV": null, "upper_mark_eV": -0.2}, "Se 4p": {"electrons_per_atom": 4.1, "centre_eV": -3.86, "lower_mark_eV": -6.9, "upper_mark_eV": -1.4}, "Br 4p": {"electrons_per_atom": 5.3, "centre_eV": -3.43, "lower_mark_eV": -5.4, "upper_mark_eV": -1.8}}, "shares_within_0.3_eV_of_the_valence_band_top_percent": {"Ta 5d": 69, "Br 4p": 15, "Se 4p": 13, "the rest": 3}, "shares_within_0.3_eV_of_the_conduction_band_bottom_percent": {"Se 4p": 76, "Ta 5d": 15, "Br 4p": 2, "the rest": 8}, "shares_of_the_highest_filled_state_percent": {"Ta 5d": 68, "Br 4p": 16, "Se 4p": 14, "the rest": 2}, "shares_of_the_lowest_empty_state_percent": {"Se 4p": 84, "Ta 5d": 10, "the rest": 6}}, "ground_state": {"method": "r²SCAN+rVV10", "program": "our DFT code", "energy_above_hull_meV_per_atom": 48, "magnetic_order": "none"}, "notes_on_the_results": {"notes": ["Part of Ta 5d lies far down, among the s bands, which pull its lower mark down to −9.6 eV, and can pull its centre too, which comes out at −3.17 eV, so neither is given as a value.", "The remaining notes are on the crystal's structure and ground state.", "At its size, the gap in r²SCAN+rVV10 is typically 20 to 40% too narrow, by our tests, and can be under half the real one."]}, "run_times": {"this_property": ["Our DFT code, r²SCAN+rVV10 single point with density of states (10 atoms, 100 k-points, 900-point k-mesh for the density of states): 1.8 min on 16 vCPUs (Intel Xeon)."]}}